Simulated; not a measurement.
{"formula": "Sr2MgSnS5", "space_group": "Cmc2_1", "property": "refractive index and optical absorption", "method": {"name": "r²SCAN by independent particles, moved to HSE06's gap, without excitons, local fields, phonons or spin–orbit coupling", "program": "dft", "known_error": "In our tests on 54 crystals with direct gaps over 1.2 eV, it missed the refractive index measured below the gap by 3% on average, while Abbe numbers were about a quarter too high, and absorption near the edge was often only half the measured."}, "notes": ["The onsets share the error of HSE06's gap. In our tests on 150 semiconductors to which it gave 1 to 4 eV, HSE06 missed the measured gap by 0.3 eV on average, and was up to about 1 eV too narrow in ionic ones."], "caution": "Some of these results are doubtful; see the notes after them.", "values": {"refractive_index_at_long_wavelengths": 2.31, "electronic_permittivity": 5.36, "refractive_index_at_589_nm": 2.46, "refractive_index_at_589_nm_by_polarisation": {"along a": 2.48, "along b": 2.37, "along c": 2.52}, "birefringence_at_long_wavelengths": 0.123, "birefringence_at_589_nm": 0.152, "abbe_number": null, "onset_of_direct_absorption_at_1_per_μm_eV": 1.78, "onset_above_band_gap_eV": 0.2, "onset_of_direct_absorption_at_10_per_μm_eV": 3.29, "direct_absorption_at_589_nm_per_μm": 1.7, "efficiency_of_an_ideal_solar_cell_0.5_μm_thick_by_direct_absorption_percent": 23.4}, "structure": {"cell": {"a": 3.914, "b": 18.247, "c": 12.132}, "sites": [["Sr", "4a", 0, 0.1267, 0], ["Sr", "4a", 0, 0.133, 0.3655], ["Mg", "4a", 0, 0.2244, 0.6457], ["Sn", "4a", 0, 0.4398, 0.2332], ["S", "4a", 0, 0.0389, 0.6158], ["S", "4a", 0, 0.2922, 0.0144], ["S", "4a", 0, 0.3167, 0.3003], ["S", "4a", 0, 0.3561, 0.6786], ["S", "4a", 0, 0.4993, 0.9044]], "relaxed_in": "r²SCAN", "starting_structure": "a calculated one from the Alexandria database"}, "ground_state": {"method": "r²SCAN", "program": "dft", "energy_above_hull_meV_per_atom": 67, "magnetic_order": "none"}, "notes_on_the_results": {"notes": ["Every transition is moved up by 0.58 eV, which makes the least direct gap 1.58 eV, as in HSE06. That is also its band gap.", "The transition across r²SCAN's least direct gap, at Γ, is weak: its Kane energy 2|p|²/m is 0.12 eV, as a mean over polarisations (0.36 along a, 0.00 along b and 0.00 along c). The first transition at that point whose mean Kane energy is 1 eV or more lies 1.54 eV higher.", "Some polarisation reaches 1 per μm at 1.67 eV, and at 2.23 eV all of them do, a spread of 0.55 eV. By axis, it is first reached at 2.23 eV along a, 1.80 eV along b and 1.67 eV along c.", "Up to 9 eV, the mean ε₂, smoothed by 0.1 eV, has a peak of 9.1 at 7.0 eV.", "Light of 589 nm lies above the direct gap, so the index there is the real part of a complex one, which we haven't tested and which can change fast with the wavelength. The mean index rises by 0.0600 from 656 to 486 nm, for an Abbe number of 24.3, which doesn't count, since the crystal absorbs at or near those wavelengths.", "Sunlight (AM1.5G) offers 26.2 mA/cm² above the band gap of 1.58 eV, of which a film 500 nm thick on a mirror, with no reflection at its front, absorbs 20.0. With only the radiative loss of a perfect absorber with that gap, a film's efficiency would be 23.4%.", "The remaining notes are on the crystal's structure and ground state.", "At its size, the gap in r²SCAN is typically 20 to 40% too narrow, by our tests, and can be under half the real one."]}, "run_times": {"this_property": ["HSE06 single point with band energies (18 atoms, 60 k-points, bands at 3 k-points): 38 s on 32 vCPUs (AMD EPYC).", "r²SCAN single point with independent-particle optics (18 atoms, 80 k-points, 174 bands, k·p interpolation between the k-points): 4.3 min on 4 vCPUs (AMD EPYC).", "r²SCAN single point with independent-particle optics (18 atoms, 80 k-points, 1 k-point for the optics, 47 empty bands): 96 s on 4 vCPUs (AMD EPYC).", "Together these used 44 vCPU-minutes."]}}